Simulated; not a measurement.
{"material": "amorphous Pr₀.₇Ba₀.₃O₀.₈₂N₀.₃₅ on GaN", "family": "amorphous insulators on GaN and silicon carbide", "design": {"channel": "GaN", "host": "Pr", "guest": "Ba", "share": 0.3, "nitrogen": 0.3}, "what": "one periodic stack of amorphous Pr₀.₇Ba₀.₃O₀.₈₂N₀.₃₅ and GaN(0001), with two interfaces", "formula": "Ba14Ga120Pr33H18N139O44", "method": "Quenched from the melt with the learned potential PET-MAD, and partly relaxed in r²SCAN (our DFT code) with the channel's inner planes held. The barriers use this stack's line-up, HSE06 edges for the channel, and dielectric-dependent PBE0 edges for the vibrating glass. The channel is two mirrored halves, whose backs are capped with hydrogen and face each other across a gap.", "check_against_measurements": {"summary": "Barriers for holes were compared with 18 photoemission values from three groups, mostly of simple oxides on GaN. A change of insulator within one group's values was 0.63 eV off, against 1.03 eV for predicting no change, but among the metal oxides alone it was hardly better than predicting no change. Barriers for electrons failed the same check (1.6 eV off, no better than no change), and oxynitrides, the interface's own dipole and the other properties are unchecked.", "properties": {"barrier for holes": {"bar": "missed, with an error in a change of 0.63 eV, where 0.5 was allowed and predicting no change gives 1.03", "least_change_taken_as_resolved": "0.65 eV"}}, "failed": {"barrier for electrons": "an error in a change of 1.63 eV, against a bar of 0.50 and 1.60 for predicting no change"}}, "known_limit": "Against 12 measured cases on GaN and SiC, ten of this method's conduction edges were within about 0.8 eV, as often high as low. MgO's was about 3 eV too low, and that of an oxide of Al and Ti 1.5 eV too high. So a change in the barrier for electrons between insulators was no better than predicting none. Where our DFT code holds a lanthanide's 4f shell in the core, it uses pslibrary's PAW files with an added f projector. That projector was set by agreement with VASP, so a repeat in VASP isn't wholly independent.", "caveats": ["The learned potential treated Pr as La. DFT has Pr with its 4f shell in the core, so the edges leave out any 4f levels.", "By our own rule, a cell is partly crystallised if its cations' strongest Bragg peak is over half a perfect crystal's. Glassy ones have 0.15 to 0.4 of it, and some lie between.", "The hybrid's gaps of these glasses can miss those of real films by about 2 eV either way. Silica's is 9.9 eV against a measured 8.9 (Afanas'ev and Stesmans, 2000), and MgO's barriers on GaN are 2.3 eV for holes and 0.1 for electrons, against a measured 1.2 and 2.8 (Supardan and colleagues, 2019)."], "quench_ps": 13.8, "partly_crystallised": false, "strongest_bragg_peak_of_the_cations": 0.253, "barriers_ev": {"electrons": 0.073, "holes": -0.728}, "r2scan_gap_at_one_k_point_ev": 1.043, "largest_force_left_ev_angstrom": 0.483, "structure_from_learned_potential": {"lattice_angstrom": [[9.567, 5.524, 0.0], [-9.567, 5.524, 0.0], [0.0, 0.0, 53.358]], "sites_fractional": [["Ga", 0.0085, 0.5056, 0.5244], ["Ga", 0.1756, 0.8617, 0.5257], ["Ga", 0.9964, 0.0053, 0.5285], ["Ga", 0.1671, 0.3349, 0.514], ["Ga", 0.3386, 0.6684, 0.5278], ["Ga", 0.32, 0.1453, 0.5254], ["Ga", 0.4804, 0.4792, 0.5262], ["Ga", 0.6666, 0.8229, 0.5267], ["Ga", 0.5065, 0.9981, 0.5262], ["Ga", 0.6616, 0.3345, 0.527], ["Ga", 0.8458, 0.6689, 0.5275], ["Ga", 0.836, 0.1736, 0.5255], ["N", 0.1736, 0.6818, 0.5156], ["N", 0.3474, 0.0004, 0.5109], ["N", 0.1631, 0.1648, 0.5133], ["N", 0.333, 0.5043, 0.5123], ["N", 0.5043, 0.83, 0.5144], ["N", 0.4887, 0.3196, 0.5141], ["N", 0.6636, 0.6513, 0.516], ["N", 0.8289, 0.9998, 0.5148], ["N", 0.6684, 0.1709, 0.5144], ["N", 0.8356, 0.4989, 0.5147], ["N", 0.9983, 0.8402, 0.5142], ["N", 0.0002, 0.3359, 0.5117], ["Ga", 0.169, 0.6704, 0.478], ["Ga", 0.3355, 0.9996, 0.4758], ["Ga", 0.1661, 0.1619, 0.4759], ["Ga", 0.3377, 0.505, 0.4755], ["Ga", 0.501, 0.8337, 0.4777], ["Ga", 0.4989, 0.3311, 0.4774], ["Ga", 0.667, 0.6647, 0.4782], ["Ga", 0.8326, 0.9996, 0.4779], ["Ga", 0.6657, 0.1669, 0.4776], ["Ga", 0.8327, 0.5, 0.4776], ["Ga", 0.9993, 0.8336, 0.4775], ["Ga", 0.996, 0.3332, 0.4752], ["N", 0.0, 0.5, 0.4652], ["N", 0.1667, 0.8333, 0.4652], ["N", 0.0, 0.0, 0.4652], ["N", 0.1667, 0.3333, 0.4652], ["N", 0.3333, 0.6667, 0.4652], ["N", 0.3333, 0.1667, 0.4652], ["N", 0.5, 0.5, 0.4652], ["N", 0.6667, 0.8333, 0.4652], ["N", 0.5, 0.0, 0.4652], ["N", 0.6667, 0.3333, 0.4652], ["N", 0.8333, 0.6667, 0.4652], ["N", 0.8333, 0.1667, 0.4652], ["Ga", 0.0, 0.5, 0.4285], ["Ga", 0.1667, 0.8333, 0.4285], ["Ga", 0.0, 0.0, 0.4285], ["Ga", 0.1667, 0.3333, 0.4285], ["Ga", 0.3333, 0.6667, 0.4285], ["Ga", 0.3333, 0.1667, 0.4285], ["Ga", 0.5, 0.5, 0.4285], ["Ga", 0.6667, 0.8333, 0.4285], ["Ga", 0.5, 0.0, 0.4285], ["Ga", 0.6667, 0.3333, 0.4285], ["Ga", 0.8333, 0.6667, 0.4285], ["Ga", 0.8333, 0.1667, 0.4285], ["N", 0.1667, 0.6667, 0.4165], ["N", 0.3333, 1.0, 0.4165], ["N", 0.1667, 0.1667, 0.4165], ["N", 0.3333, 0.5, 0.4165], ["N", 0.5, 0.8333, 0.4165], ["N", 0.5, 0.3333, 0.4165], ["N", 0.6667, 0.6667, 0.4165], ["N", 0.8333, 1.0, 0.4165], ["N", 0.6667, 0.1667, 0.4165], ["N", 0.8333, 0.5, 0.4165], ["N", 0.0, 0.8333, 0.4165], ["N", 1.0, 0.3333, 0.4165], ["Ga", 0.1667, 0.6667, 0.3798], ["Ga", 0.3333, 1.0, 0.3798], ["Ga", 0.1667, 0.1667, 0.3798], ["Ga", 0.3333, 0.5, 0.3798], ["Ga", 0.5, 0.8333, 0.3798], ["Ga", 0.5, 0.3333, 0.3798], ["Ga", 0.6667, 0.6667, 0.3798], ["Ga", 0.8333, 1.0, 0.3798], ["Ga", 0.6667, 0.1667, 0.3798], ["Ga", 0.8333, 0.5, 0.3798], ["Ga", 0.0, 0.8333, 0.3798], ["Ga", 1.0, 0.3333, 0.3798], ["N", 0.0, 0.5, 0.3678], ["N", 0.1667, 0.8333, 0.3678], ["N", 0.0, 0.0, 0.3678], ["N", 0.1667, 0.3333, 0.3678], ["N", 0.3333, 0.6667, 0.3678], ["N", 0.3333, 0.1667, 0.3678], ["N", 0.5, 0.5, 0.3678], ["N", 0.6667, 0.8333, 0.3678], ["N", 0.5, 0.0, 0.3678], ["N", 0.6667, 0.3333, 0.3678], ["N", 0.8333, 0.6667, 0.3678], ["N", 0.8333, 0.1667, 0.3678], ["Ga", 0.0, 0.5, 0.3311], ["Ga", 0.1667, 0.8333, 0.3311], ["Ga", 0.0, 0.0, 0.3311], ["Ga", 0.1667, 0.3333, 0.3311], ["Ga", 0.3333, 0.6667, 0.3311], ["Ga", 0.3333, 0.1667, 0.3311], ["Ga", 0.5, 0.5, 0.3311], ["Ga", 0.6667, 0.8333, 0.3311], ["Ga", 0.5, 0.0, 0.3311], ["Ga", 0.6667, 0.3333, 0.3311], ["Ga", 0.8333, 0.6667, 0.3311], ["Ga", 0.8333, 0.1667, 0.3311], ["N", 0.1667, 0.6667, 0.3191], ["N", 0.3333, 1.0, 0.3191], ["N", 0.1667, 0.1667, 0.3191], ["N", 0.3333, 0.5, 0.3191], ["N", 0.5, 0.8333, 0.3191], ["N", 0.5, 0.3333, 0.3191], ["N", 0.6667, 0.6667, 0.3191], ["N", 0.8333, 1.0, 0.3191], ["N", 0.6667, 0.1667, 0.3191], ["N", 0.8333, 0.5, 0.3191], ["N", 0.0, 0.8333, 0.3191], ["N", 1.0, 0.3333, 0.3191], ["H", 0.3333, 1.0, 0.3], ["H", 0.1667, 0.1667, 0.3], ["H", 0.3333, 0.5, 0.3], ["H", 0.5, 0.8333, 0.3], ["H", 0.6667, 0.6667, 0.3], ["H", 0.6667, 0.1667, 0.3], ["H", 0.8333, 0.5, 0.3], ["H", 0.0, 0.8333, 0.3], ["H", 1.0, 0.3333, 0.3], ["Ga", 0.0049, 0.5134, 0.0006], ["Ga", 0.1778, 0.8526, 0.9987], ["Ga", 0.9761, 0.9807, 0.9999], ["Ga", 0.1345, 0.3118, 0.9975], ["Ga", 0.3506, 0.6628, 0.9997], ["Ga", 0.3336, 0.1704, 0.0059], ["Ga", 0.494, 0.5155, 0.9996], ["Ga", 0.657, 0.8164, 0.9993], ["Ga", 0.5215, 0.0027, 0.9999], ["Ga", 0.6744, 0.3386, 0.9974], ["Ga", 0.8406, 0.6904, 0.0013], ["Ga", 0.8483, 0.1677, 0.9991], ["N", 0.1817, 0.6804, 0.0089], ["N", 0.3498, 0.01, 0.0113], ["N", 0.1572, 0.1561, 0.0104], ["N", 0.3122, 0.4796, 0.0117], ["N", 0.5014, 0.8327, 0.0137], ["N", 0.5027, 0.3425, 0.0085], ["N", 0.6665, 0.6623, 0.0143], ["N", 0.821, 0.9926, 0.0127], ["N", 0.6799, 0.1772, 0.0113], ["N", 0.8339, 0.5121, 0.0103], ["N", 0.0129, 0.8391, 0.0141], ["N", 0.9966, 0.3446, 0.0136], ["Ga", 0.1695, 0.6689, 0.0476], ["Ga", 0.3354, 0.9989, 0.0489], ["Ga", 0.1633, 0.1658, 0.0487], ["Ga", 0.3294, 0.4968, 0.0483], ["Ga", 0.5006, 0.8333, 0.0493], ["Ga", 0.5032, 0.3371, 0.0485], ["Ga", 0.6671, 0.667, 0.0497], ["Ga", 0.8307, 0.999, 0.0488], ["Ga", 0.6695, 0.1685, 0.048], ["Ga", 0.8334, 0.5017, 0.0479], ["Ga", 0.0018, 0.8339, 0.0497], ["Ga", 0.9996, 0.3346, 0.0491], ["N", 0.0, 0.5, 0.0607], ["N", 0.1667, 0.8333, 0.0607], ["N", 0.0, 0.0, 0.0607], ["N", 0.1667, 0.3333, 0.0607], ["N", 0.3333, 0.6667, 0.0607], ["N", 0.3333, 0.1667, 0.0607], ["N", 0.5, 0.5, 0.0607], ["N", 0.6667, 0.8333, 0.0607], ["N", 0.5, 0.0, 0.0607], ["N", 0.6667, 0.3333, 0.0607], ["N", 0.8333, 0.6667, 0.0607], ["N", 0.8333, 0.1667, 0.0607], ["Ga", 0.0, 0.5, 0.0973], ["Ga", 0.1667, 0.8333, 0.0973], ["Ga", 0.0, 0.0, 0.0973], ["Ga", 0.1667, 0.3333, 0.0973], ["Ga", 0.3333, 0.6667, 0.0973], ["Ga", 0.3333, 0.1667, 0.0973], ["Ga", 0.5, 0.5, 0.0973], ["Ga", 0.6667, 0.8333, 0.0973], ["Ga", 0.5, 0.0, 0.0973], ["Ga", 0.6667, 0.3333, 0.0973], ["Ga", 0.8333, 0.6667, 0.0973], ["Ga", 0.8333, 0.1667, 0.0973], ["N", 0.1667, 0.6667, 0.1093], ["N", 0.3333, 1.0, 0.1093], ["N", 0.1667, 0.1667, 0.1093], ["N", 0.3333, 0.5, 0.1093], ["N", 0.5, 0.8333, 0.1093], ["N", 0.5, 0.3333, 0.1093], ["N", 0.6667, 0.6667, 0.1093], ["N", 0.8333, 1.0, 0.1093], ["N", 0.6667, 0.1667, 0.1093], ["N", 0.8333, 0.5, 0.1093], ["N", 0.0, 0.8333, 0.1093], ["N", 1.0, 0.3333, 0.1093], ["Ga", 0.1667, 0.6667, 0.146], ["Ga", 0.3333, 1.0, 0.146], ["Ga", 0.1667, 0.1667, 0.146], ["Ga", 0.3333, 0.5, 0.146], ["Ga", 0.5, 0.8333, 0.146], ["Ga", 0.5, 0.3333, 0.146], ["Ga", 0.6667, 0.6667, 0.146], ["Ga", 0.8333, 1.0, 0.146], ["Ga", 0.6667, 0.1667, 0.146], ["Ga", 0.8333, 0.5, 0.146], ["Ga", 0.0, 0.8333, 0.146], ["Ga", 1.0, 0.3333, 0.146], ["N", 0.0, 0.5, 0.158], ["N", 0.1667, 0.8333, 0.158], ["N", 0.0, 0.0, 0.158], ["N", 0.1667, 0.3333, 0.158], ["N", 0.3333, 0.6667, 0.158], ["N", 0.3333, 0.1667, 0.158], ["N", 0.5, 0.5, 0.158], ["N", 0.6667, 0.8333, 0.158], ["N", 0.5, 0.0, 0.158], ["N", 0.6667, 0.3333, 0.158], ["N", 0.8333, 0.6667, 0.158], ["N", 0.8333, 0.1667, 0.158], ["Ga", 0.0, 0.5, 0.1947], ["Ga", 0.1667, 0.8333, 0.1947], ["Ga", 0.0, 0.0, 0.1947], ["Ga", 0.1667, 0.3333, 0.1947], ["Ga", 0.3333, 0.6667, 0.1947], ["Ga", 0.3333, 0.1667, 0.1947], ["Ga", 0.5, 0.5, 0.1947], ["Ga", 0.6667, 0.8333, 0.1947], ["Ga", 0.5, 0.0, 0.1947], ["Ga", 0.6667, 0.3333, 0.1947], ["Ga", 0.8333, 0.6667, 0.1947], ["Ga", 0.8333, 0.1667, 0.1947], ["N", 0.1667, 0.6667, 0.2067], ["N", 0.3333, 1.0, 0.2067], ["N", 0.1667, 0.1667, 0.2067], ["N", 0.3333, 0.5, 0.2067], ["N", 0.5, 0.8333, 0.2067], ["N", 0.5, 0.3333, 0.2067], ["N", 0.6667, 0.6667, 0.2067], ["N", 0.8333, 1.0, 0.2067], ["N", 0.6667, 0.1667, 0.2067], ["N", 0.8333, 0.5, 0.2067], ["N", 0.0, 0.8333, 0.2067], ["N", 1.0, 0.3333, 0.2067], ["H", 0.3333, 1.0, 0.2258], ["H", 0.1667, 0.1667, 0.2258], ["H", 0.3333, 0.5, 0.2258], ["H", 0.5, 0.8333, 0.2258], ["H", 0.6667, 0.6667, 0.2258], ["H", 0.6667, 0.1667, 0.2258], ["H", 0.8333, 0.5, 0.2258], ["H", 0.0, 0.8333, 0.2258], ["H", 1.0, 0.3333, 0.2258], ["O", 0.7418, 0.2065, 0.6108], ["O", 0.0021, 0.532, 0.9659], ["N", 0.1285, 0.6616, 0.808], ["Pr", 0.239, 0.1021, 0.642], ["O", 0.1808, 0.4174, 0.7892], ["O", 0.675, 0.7991, 0.5611], ["O", 0.6551, 0.0201, 0.676], ["N", 0.3832, 0.8604, 0.9221], ["N", 0.2215, 0.0055, 0.5536], ["O", 0.0286, 0.2955, 0.6881], ["Pr", 0.3994, 0.48, 0.7639], ["Pr", 0.8533, 0.3968, 0.5827], ["O", 0.4869, 0.2396, 0.7321], ["O", 0.4349, 0.6943, 0.7821], ["Pr", 0.495, 0.0942, 0.9419], ["Pr", 0.378, 0.855, 0.8779], ["Ba", 0.6616, 0.3531, 0.637], ["Ba", 0.0632, 0.7145, 0.6443], ["O", 0.6507, 0.3592, 0.5616], ["Pr", 0.4355, 0.3071, 0.8219], ["O", 0.6682, 0.5813, 0.6196], ["O", 0.6488, 0.5628, 0.7636], ["Ba", 0.1007, 0.4113, 0.8806], ["N", 0.8932, 0.6947, 0.8377], ["Pr", 0.2001, 0.7153, 0.5782], ["Pr", 0.4208, 0.1193, 0.5815], ["N", 0.4539, 0.2883, 0.8677], ["O", 0.4641, 0.6825, 0.6626], ["N", 0.3284, 0.3232, 0.6689], ["Pr", 0.5513, 0.8137, 0.9413], ["O", 0.9841, 0.7803, 0.9221], ["N", 0.1856, 0.139, 0.8329], ["Pr", 0.7436, 0.7737, 0.6458], ["O", 0.682, 0.3303, 0.9619], ["O", 0.7123, 0.8747, 0.7387], ["Pr", 0.5685, 0.9132, 0.7646], ["O", 0.8563, 0.2142, 0.5595], ["O", 0.0281, 0.5125, 0.9138], ["N", 0.7439, 0.0117, 0.801], ["Pr", 0.7805, 0.0399, 0.8885], ["O", 0.333, 0.4803, 0.7225], ["Ba", 0.743, 0.5836, 0.943], ["O", 0.8822, 0.6819, 0.563], ["Pr", 0.0834, 0.1628, 0.7967], ["O", 0.0457, 0.5654, 0.6086], ["Pr", 0.254, 0.5046, 0.6834], ["Pr", 0.6298, 0.1015, 0.8195], ["Ba", 0.175, 0.1937, 0.7089], ["O", 0.8817, 0.4689, 0.7468], ["N", 0.1081, 0.6094, 0.6882], ["Pr", 0.8934, 0.3222, 0.9447], ["Pr", 0.6609, 0.3016, 0.8808], ["O", 0.7457, 0.7381, 0.6898], ["Ba", 0.558, 0.4677, 0.698], ["O", 0.1304, 0.2306, 0.6162], ["O", 0.0739, 0.9541, 0.7845], ["Pr", 0.6582, 0.3642, 0.7624], ["O", 0.7084, 0.9212, 0.6214], ["O", 0.043, 0.5008, 0.5578], ["O", 0.5193, 0.9978, 0.5613], ["N", 0.4968, 0.6537, 0.9747], ["N", 0.4443, 0.9082, 0.7249], ["Pr", 0.1482, 0.7188, 0.939], ["Ba", 0.3758, 0.4487, 0.6266], ["Ba", 0.7218, 0.7468, 0.8036], ["Pr", 0.8971, 0.5047, 0.8208], ["Pr", 0.2286, 0.8414, 0.7039], ["O", 0.978, 0.0406, 0.5624], ["O", 0.4279, 0.2497, 0.6164], ["O", 0.725, 0.521, 0.8969], ["Pr", 0.1233, 0.8683, 0.8223], ["O", 0.709, 0.175, 0.9146], ["Ba", 0.5547, 0.5841, 0.8718], ["O", 0.9803, 0.8964, 0.6342], ["Ba", 0.8686, 0.7783, 0.7354], ["O", 0.3418, 0.6522, 0.5621], ["Ba", 0.9006, 0.1673, 0.6443], ["N", 0.1851, 0.8812, 0.8686], ["O", 0.3263, 0.6291, 0.8643], ["Pr", 0.3011, 0.0532, 0.7612], ["N", 0.2452, 0.9209, 0.6061], ["Pr", 0.7205, 0.0059, 0.5809], ["O", 0.1344, 0.9561, 0.7266], ["O", 0.6728, 0.8268, 0.9035], ["Ba", 0.1375, 0.5899, 0.762], ["Ba", 0.1434, 0.3111, 0.573], ["O", 0.4913, 0.5399, 0.8242], ["O", 0.6686, 0.332, 0.8066], ["Pr", 0.9121, 0.4097, 0.7038], ["Pr", 0.9555, 0.672, 0.8805], ["O", 0.4267, 0.4311, 0.5597], ["Pr", 0.5947, 0.8329, 0.701], ["N", 0.7094, 0.3549, 0.6836], ["N", 0.9874, 0.2022, 0.9703], ["Pr", 0.0176, 0.9748, 0.943], ["O", 0.8892, 0.4237, 0.861], ["N", 0.333, 0.9913, 0.6698], ["O", 0.4594, 0.0294, 0.7881], ["N", 0.5767, 0.9987, 0.9661], ["Pr", 0.212, 0.1121, 0.8742], ["Pr", 0.5345, 0.1265, 0.6968], ["Pr", 0.0316, 0.9066, 0.5872], ["O", 0.606, 0.0502, 0.8637], ["O", 0.0143, 0.1321, 0.8982], ["O", 0.1844, 0.9168, 0.9645], ["Pr", 0.3039, 0.601, 0.8186], ["Ba", 0.4746, 0.9038, 0.6395], ["N", 0.8606, 0.8297, 0.9722], ["Pr", 0.6416, 0.5858, 0.576], ["N", 0.3261, 0.2548, 0.7796]]}, "structure_after_r2scan": {"lattice_angstrom": [[9.567, 5.524, 0.0], [-9.567, 5.524, 0.0], [0.0, 0.0, 53.358]], "sites_fractional": [["Ga", 0.0037, 0.5003, 0.5245], ["Ga", 0.1761, 0.8642, 0.5262], ["Ga", 0.9924, 0.0005, 0.529], ["Ga", 0.1675, 0.3357, 0.5139], ["Ga", 0.3324, 0.6727, 0.5293], ["Ga", 0.3215, 0.1471, 0.527], ["Ga", 0.4828, 0.4842, 0.5273], ["Ga", 0.6629, 0.8179, 0.5268], ["Ga", 0.5086, 0.9997, 0.527], ["Ga", 0.6607, 0.3354, 0.527], ["Ga", 0.8476, 0.6689, 0.5277], ["Ga", 0.8337, 0.1683, 0.5251], ["N", 0.1672, 0.6795, 0.5156], ["N", 0.3484, 0.0022, 0.5116], ["N", 0.1622, 0.1641, 0.514], ["N", 0.3324, 0.5073, 0.5133], ["N", 0.5017, 0.8293, 0.5148], ["N", 0.4876, 0.3219, 0.5146], ["N", 0.6651, 0.6507, 0.5155], ["N", 0.8257, 0.9952, 0.5144], ["N", 0.6687, 0.1721, 0.5143], ["N", 0.8339, 0.4981, 0.5142], ["N", 0.9995, 0.8409, 0.5141], ["N", 0.9984, 0.3325, 0.5114], ["Ga", 0.1681, 0.6703, 0.4784], ["Ga", 0.3359, 0.9997, 0.4764], ["Ga", 0.166, 0.1612, 0.4766], ["Ga", 0.3387, 0.5065, 0.4763], ["Ga", 0.5005, 0.8336, 0.4782], ["Ga", 0.4984, 0.3312, 0.478], ["Ga", 0.6674, 0.6645, 0.4784], ["Ga", 0.832, 0.9986, 0.478], ["Ga", 0.6655, 0.1671, 0.4778], ["Ga", 0.8325, 0.5, 0.4777], ["Ga", 0.9994, 0.8337, 0.4777], ["Ga", 0.9956, 0.333, 0.4753], ["N", 0.0, 0.5, 0.4652], ["N", 0.1667, 0.8333, 0.4652], ["N", 0.0, 0.0, 0.4652], ["N", 0.1667, 0.3333, 0.4652], ["N", 0.3333, 0.6667, 0.4652], ["N", 0.3333, 0.1667, 0.4652], ["N", 0.5, 0.5, 0.4652], ["N", 0.6667, 0.8333, 0.4652], ["N", 0.5, 0.0, 0.4652], ["N", 0.6667, 0.3333, 0.4652], ["N", 0.8333, 0.6667, 0.4652], ["N", 0.8333, 0.1667, 0.4652], ["Ga", 0.0, 0.5, 0.4285], ["Ga", 0.1667, 0.8333, 0.4285], ["Ga", 0.0, 0.0, 0.4285], ["Ga", 0.1667, 0.3333, 0.4285], ["Ga", 0.3333, 0.6667, 0.4285], ["Ga", 0.3333, 0.1667, 0.4285], ["Ga", 0.5, 0.5, 0.4285], ["Ga", 0.6667, 0.8333, 0.4285], ["Ga", 0.5, 0.0, 0.4285], ["Ga", 0.6667, 0.3333, 0.4285], ["Ga", 0.8333, 0.6667, 0.4285], ["Ga", 0.8333, 0.1667, 0.4285], ["N", 0.1667, 0.6667, 0.4165], ["N", 0.3333, 1.0, 0.4165], ["N", 0.1667, 0.1667, 0.4165], ["N", 0.3333, 0.5, 0.4165], ["N", 0.5, 0.8333, 0.4165], ["N", 0.5, 0.3333, 0.4165], ["N", 0.6667, 0.6667, 0.4165], ["N", 0.8333, 1.0, 0.4165], ["N", 0.6667, 0.1667, 0.4165], ["N", 0.8333, 0.5, 0.4165], ["N", 0.0, 0.8333, 0.4165], ["N", 1.0, 0.3333, 0.4165], ["Ga", 0.1667, 0.6667, 0.3798], ["Ga", 0.3333, 1.0, 0.3798], ["Ga", 0.1667, 0.1667, 0.3798], ["Ga", 0.3333, 0.5, 0.3798], ["Ga", 0.5, 0.8333, 0.3798], ["Ga", 0.5, 0.3333, 0.3798], ["Ga", 0.6667, 0.6667, 0.3798], ["Ga", 0.8333, 1.0, 0.3798], ["Ga", 0.6667, 0.1667, 0.3798], ["Ga", 0.8333, 0.5, 0.3798], ["Ga", 0.0, 0.8333, 0.3798], ["Ga", 1.0, 0.3333, 0.3798], ["N", 0.0, 0.5, 0.3678], ["N", 0.1667, 0.8333, 0.3678], ["N", 0.0, 0.0, 0.3678], ["N", 0.1667, 0.3333, 0.3678], ["N", 0.3333, 0.6667, 0.3678], ["N", 0.3333, 0.1667, 0.3678], ["N", 0.5, 0.5, 0.3678], ["N", 0.6667, 0.8333, 0.3678], ["N", 0.5, 0.0, 0.3678], ["N", 0.6667, 0.3333, 0.3678], ["N", 0.8333, 0.6667, 0.3678], ["N", 0.8333, 0.1667, 0.3678], ["Ga", 0.0, 0.5, 0.3311], ["Ga", 0.1667, 0.8333, 0.3311], ["Ga", 0.0, 0.0, 0.3311], ["Ga", 0.1667, 0.3333, 0.3311], ["Ga", 0.3333, 0.6667, 0.3311], ["Ga", 0.3333, 0.1667, 0.3311], ["Ga", 0.5, 0.5, 0.3311], ["Ga", 0.6667, 0.8333, 0.3311], ["Ga", 0.5, 0.0, 0.3311], ["Ga", 0.6667, 0.3333, 0.3311], ["Ga", 0.8333, 0.6667, 0.3311], ["Ga", 0.8333, 0.1667, 0.3311], ["N", 0.1667, 0.6667, 0.3191], ["N", 0.3333, 1.0, 0.3191], ["N", 0.1667, 0.1667, 0.3191], ["N", 0.3333, 0.5, 0.3191], ["N", 0.5, 0.8333, 0.3191], ["N", 0.5, 0.3333, 0.3191], ["N", 0.6667, 0.6667, 0.3191], ["N", 0.8333, 1.0, 0.3191], ["N", 0.6667, 0.1667, 0.3191], ["N", 0.8333, 0.5, 0.3191], ["N", 0.0, 0.8333, 0.3191], ["N", 1.0, 0.3333, 0.3191], ["H", 0.3333, 1.0, 0.3], ["H", 0.1667, 0.1667, 0.3], ["H", 0.3333, 0.5, 0.3], ["H", 0.5, 0.8333, 0.3], ["H", 0.6667, 0.6667, 0.3], ["H", 0.6667, 0.1667, 0.3], ["H", 0.8333, 0.5, 0.3], ["H", 0.0, 0.8333, 0.3], ["H", 1.0, 0.3333, 0.3], ["Ga", 0.0035, 0.5123, 0.0001], ["Ga", 0.176, 0.8487, 0.998], ["Ga", 0.9779, 0.9817, 0.9991], ["Ga", 0.132, 0.3122, 0.9972], ["Ga", 0.3495, 0.6572, 0.9988], ["Ga", 0.3312, 0.1665, 0.0056], ["Ga", 0.4872, 0.5099, 0.9993], ["Ga", 0.6723, 0.8238, 0.9989], ["Ga", 0.5187, 0.9971, 0.9994], ["Ga", 0.6704, 0.334, 0.9973], ["Ga", 0.8347, 0.6864, 0.0009], ["Ga", 0.8468, 0.1686, 0.9991], ["N", 0.1812, 0.6784, 0.0089], ["N", 0.3475, 0.0061, 0.0112], ["N", 0.1562, 0.1557, 0.01], ["N", 0.3091, 0.4768, 0.0125], ["N", 0.5055, 0.8279, 0.0128], ["N", 0.5, 0.339, 0.0089], ["N", 0.6604, 0.6586, 0.0141], ["N", 0.8277, 0.9986, 0.0133], ["N", 0.6762, 0.1729, 0.0112], ["N", 0.8311, 0.5094, 0.0101], ["N", 0.01, 0.8363, 0.0132], ["N", 0.9948, 0.3447, 0.0137], ["Ga", 0.1698, 0.6686, 0.0472], ["Ga", 0.3352, 0.9983, 0.0487], ["Ga", 0.1628, 0.1659, 0.0484], ["Ga", 0.3291, 0.4967, 0.0484], ["Ga", 0.5011, 0.8323, 0.0486], ["Ga", 0.5029, 0.3371, 0.0482], ["Ga", 0.6661, 0.6665, 0.0494], ["Ga", 0.8317, 0.9998, 0.049], ["Ga", 0.6693, 0.168, 0.0478], ["Ga", 0.8331, 0.5016, 0.0476], ["Ga", 0.0015, 0.8338, 0.0491], ["Ga", 0.9997, 0.3349, 0.049], ["N", 0.0, 0.5, 0.0607], ["N", 0.1667, 0.8333, 0.0607], ["N", 0.0, 0.0, 0.0607], ["N", 0.1667, 0.3333, 0.0607], ["N", 0.3333, 0.6667, 0.0607], ["N", 0.3333, 0.1667, 0.0607], ["N", 0.5, 0.5, 0.0607], ["N", 0.6667, 0.8333, 0.0607], ["N", 0.5, 0.0, 0.0607], ["N", 0.6667, 0.3333, 0.0607], ["N", 0.8333, 0.6667, 0.0607], ["N", 0.8333, 0.1667, 0.0607], ["Ga", 0.0, 0.5, 0.0973], ["Ga", 0.1667, 0.8333, 0.0973], ["Ga", 0.0, 0.0, 0.0973], ["Ga", 0.1667, 0.3333, 0.0973], ["Ga", 0.3333, 0.6667, 0.0973], ["Ga", 0.3333, 0.1667, 0.0973], ["Ga", 0.5, 0.5, 0.0973], ["Ga", 0.6667, 0.8333, 0.0973], ["Ga", 0.5, 0.0, 0.0973], ["Ga", 0.6667, 0.3333, 0.0973], ["Ga", 0.8333, 0.6667, 0.0973], ["Ga", 0.8333, 0.1667, 0.0973], ["N", 0.1667, 0.6667, 0.1093], ["N", 0.3333, 1.0, 0.1093], ["N", 0.1667, 0.1667, 0.1093], ["N", 0.3333, 0.5, 0.1093], ["N", 0.5, 0.8333, 0.1093], ["N", 0.5, 0.3333, 0.1093], ["N", 0.6667, 0.6667, 0.1093], ["N", 0.8333, 1.0, 0.1093], ["N", 0.6667, 0.1667, 0.1093], ["N", 0.8333, 0.5, 0.1093], ["N", 0.0, 0.8333, 0.1093], ["N", 1.0, 0.3333, 0.1093], ["Ga", 0.1667, 0.6667, 0.146], ["Ga", 0.3333, 1.0, 0.146], ["Ga", 0.1667, 0.1667, 0.146], ["Ga", 0.3333, 0.5, 0.146], ["Ga", 0.5, 0.8333, 0.146], ["Ga", 0.5, 0.3333, 0.146], ["Ga", 0.6667, 0.6667, 0.146], ["Ga", 0.8333, 1.0, 0.146], ["Ga", 0.6667, 0.1667, 0.146], ["Ga", 0.8333, 0.5, 0.146], ["Ga", 0.0, 0.8333, 0.146], ["Ga", 1.0, 0.3333, 0.146], ["N", 0.0, 0.5, 0.158], ["N", 0.1667, 0.8333, 0.158], ["N", 0.0, 0.0, 0.158], ["N", 0.1667, 0.3333, 0.158], ["N", 0.3333, 0.6667, 0.158], ["N", 0.3333, 0.1667, 0.158], ["N", 0.5, 0.5, 0.158], ["N", 0.6667, 0.8333, 0.158], ["N", 0.5, 0.0, 0.158], ["N", 0.6667, 0.3333, 0.158], ["N", 0.8333, 0.6667, 0.158], ["N", 0.8333, 0.1667, 0.158], ["Ga", 0.0, 0.5, 0.1947], ["Ga", 0.1667, 0.8333, 0.1947], ["Ga", 0.0, 0.0, 0.1947], ["Ga", 0.1667, 0.3333, 0.1947], ["Ga", 0.3333, 0.6667, 0.1947], ["Ga", 0.3333, 0.1667, 0.1947], ["Ga", 0.5, 0.5, 0.1947], ["Ga", 0.6667, 0.8333, 0.1947], ["Ga", 0.5, 0.0, 0.1947], ["Ga", 0.6667, 0.3333, 0.1947], ["Ga", 0.8333, 0.6667, 0.1947], ["Ga", 0.8333, 0.1667, 0.1947], ["N", 0.1667, 0.6667, 0.2067], ["N", 0.3333, 1.0, 0.2067], ["N", 0.1667, 0.1667, 0.2067], ["N", 0.3333, 0.5, 0.2067], ["N", 0.5, 0.8333, 0.2067], ["N", 0.5, 0.3333, 0.2067], ["N", 0.6667, 0.6667, 0.2067], ["N", 0.8333, 1.0, 0.2067], ["N", 0.6667, 0.1667, 0.2067], ["N", 0.8333, 0.5, 0.2067], ["N", 0.0, 0.8333, 0.2067], ["N", 1.0, 0.3333, 0.2067], ["H", 0.3333, 1.0, 0.2258], ["H", 0.1667, 0.1667, 0.2258], ["H", 0.3333, 0.5, 0.2258], ["H", 0.5, 0.8333, 0.2258], ["H", 0.6667, 0.6667, 0.2258], ["H", 0.6667, 0.1667, 0.2258], ["H", 0.8333, 0.5, 0.2258], ["H", 0.0, 0.8333, 0.2258], ["H", 1.0, 0.3333, 0.2258], ["O", 0.7495, 0.1746, 0.6119], ["O", 0.9977, 0.5301, 0.9657], ["N", 0.1095, 0.6276, 0.8083], ["Pr", 0.2493, 0.0662, 0.6469], ["O", 0.1617, 0.3777, 0.7907], ["O", 0.6621, 0.7821, 0.5607], ["O", 0.6527, 0.9601, 0.6762], ["N", 0.374, 0.8427, 0.9208], ["N", 0.2227, 0.0088, 0.5546], ["O", 0.9994, 0.2521, 0.6924], ["Pr", 0.3789, 0.4372, 0.7657], ["Pr", 0.8338, 0.3591, 0.5824], ["O", 0.4636, 0.1737, 0.7325], ["O", 0.4323, 0.6632, 0.7849], ["Pr", 0.4804, 0.0713, 0.9406], ["Pr", 0.3589, 0.8255, 0.8768], ["Ba", 0.6866, 0.3388, 0.6376], ["Ba", 0.0576, 0.6899, 0.6459], ["O", 0.6533, 0.3642, 0.5615], ["Pr", 0.4067, 0.2583, 0.8221], ["O", 0.6622, 0.5573, 0.6211], ["O", 0.6183, 0.5023, 0.7648], ["Ba", 0.0918, 0.3874, 0.8816], ["N", 0.8633, 0.6516, 0.8383], ["Pr", 0.1401, 0.6947, 0.5782], ["Pr", 0.4063, 0.0838, 0.5849], ["N", 0.4274, 0.247, 0.869], ["O", 0.4364, 0.6324, 0.6638], ["N", 0.2807, 0.2723, 0.6697], ["Pr", 0.5357, 0.7935, 0.9424], ["O", 0.9615, 0.7556, 0.9219], ["N", 0.1551, 0.0959, 0.8339], ["Pr", 0.7395, 0.7421, 0.6479], ["O", 0.6715, 0.3203, 0.962], ["O", 0.6964, 0.8214, 0.7394], ["Pr", 0.5543, 0.8706, 0.7634], ["O", 0.8559, 0.1969, 0.559], ["O", 0.0154, 0.4991, 0.9129], ["N", 0.7612, 0.9935, 0.8005], ["Pr", 0.7635, 0.0201, 0.8906], ["O", 0.3052, 0.4243, 0.7245], ["Ba", 0.7158, 0.5609, 0.9416], ["O", 0.8912, 0.6797, 0.5623], ["Pr", 0.05, 0.1141, 0.7974], ["O", 0.0028, 0.5341, 0.6092], ["Pr", 0.2284, 0.4579, 0.6862], ["Pr", 0.6214, 0.0609, 0.8182], ["Ba", 0.1358, 0.1416, 0.7117], ["O", 0.8487, 0.4071, 0.7494], ["N", 0.0822, 0.5686, 0.6898], ["Pr", 0.8807, 0.3195, 0.9443], ["Pr", 0.6423, 0.2673, 0.879], ["O", 0.7156, 0.6715, 0.6908], ["Ba", 0.5257, 0.4019, 0.699], ["O", 0.132, 0.1674, 0.6095], ["O", 0.0428, 0.9062, 0.7855], ["Pr", 0.6213, 0.2967, 0.7649], ["O", 0.711, 0.8856, 0.6205], ["O", 0.0255, 0.4758, 0.5575], ["O", 0.5363, 0.0097, 0.5616], ["N", 0.4711, 0.6239, 0.9727], ["N", 0.425, 0.8396, 0.7256], ["Pr", 0.1352, 0.7131, 0.9377], ["Ba", 0.3725, 0.4059, 0.628], ["Ba", 0.7036, 0.7066, 0.8019], ["Pr", 0.8753, 0.4672, 0.8216], ["Pr", 0.2169, 0.7967, 0.7057], ["O", 0.9625, 0.0259, 0.5622], ["O", 0.4396, 0.2168, 0.6216], ["O", 0.7028, 0.4836, 0.8973], ["Pr", 0.0883, 0.8245, 0.8237], ["O", 0.6951, 0.1599, 0.9141], ["Ba", 0.5282, 0.533, 0.8703], ["O", 0.979, 0.8805, 0.6408], ["Ba", 0.8463, 0.7185, 0.7353], ["O", 0.317, 0.6719, 0.5631], ["Ba", 0.8858, 0.1193, 0.6483], ["N", 0.1621, 0.844, 0.8692], ["O", 0.3153, 0.5999, 0.8646], ["Pr", 0.2753, 0.006, 0.7624], ["N", 0.2293, 0.8945, 0.6079], ["Pr", 0.7219, 0.9895, 0.5811], ["O", 0.1145, 0.9038, 0.728], ["O", 0.7144, 0.8352, 0.9137], ["Ba", 0.1061, 0.536, 0.7627], ["Ba", 0.1401, 0.3049, 0.5713], ["O", 0.4636, 0.4877, 0.8244], ["O", 0.6452, 0.2861, 0.8109], ["Pr", 0.8883, 0.3712, 0.7057], ["Pr", 0.9343, 0.6298, 0.8811], ["O", 0.4336, 0.4455, 0.5608], ["Pr", 0.5717, 0.7715, 0.7016], ["N", 0.6845, 0.2996, 0.6834], ["N", 0.9814, 0.2076, 0.9701], ["Pr", 0.9645, 0.9472, 0.9378], ["O", 0.879, 0.3935, 0.8617], ["N", 0.3342, 0.9458, 0.6719], ["O", 0.477, 0.0201, 0.7834], ["N", 0.5701, 0.984, 0.9661], ["Pr", 0.1873, 0.0726, 0.8748], ["Pr", 0.5312, 0.0719, 0.6982], ["Pr", 0.0413, 0.945, 0.5947], ["O", 0.5895, 0.0132, 0.863], ["O", 0.9985, 0.1066, 0.9003], ["O", 0.1844, 0.9075, 0.9641], ["Pr", 0.2834, 0.5621, 0.8185], ["Ba", 0.4687, 0.8566, 0.6395], ["N", 0.8338, 0.8267, 0.9741], ["Pr", 0.6551, 0.5823, 0.5776], ["N", 0.3075, 0.2101, 0.7799]]}, "definitions": "The barrier for holes is the channel's valence edge less the insulator's, and that for electrons is the insulator's conduction edge less the channel's. By our own rule, the glass's valence edge passes over one filled level for every 20 anions, which in oxides usually puts it 0.2 to 0.7 eV under the highest, and with nitrogen can put it further. Its conduction edge passes over up to as many empty levels that are spread over fewer than ten atoms.", "run_times": ["r²SCAN and HSE06 on the channel's crystal in our DFT code (4 atoms): 11 s on 16 vCPUs (Intel Xeon).", "melt, quench and vibrations of the glass with PET-MAD, 6 runs (87 atoms): 2,075 to 2,627 s each on 4 vCPUs (AMD EPYC).", "r²SCAN relaxation of the glass in our DFT code, 6 runs (87 atoms): 172 to 889 s each on 16 vCPUs (AMD EPYC).", "levels of the glass in our DFT code, once with HSE06 and twice with dielectric-dependent PBE0, 6 runs (87 atoms): 322 to 869 s each on 16 vCPUs (AMD EPYC, Intel Xeon).", "melt and quench of the insulator on the channel with PET-MAD, 10 runs (278 atoms): 1,157 to 2,460 s each on 16 vCPUs (AMD EPYC).", "r²SCAN relaxation of the stack in our DFT code, 10 runs (368 atoms): 766 to 3,175 s each on 16 vCPUs (AMD EPYC, Intel Xeon)."]}